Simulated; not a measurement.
{"formula": "C11H23FeN2SSi2", "space_group": "P-1", "property": "band gap", "method": {"name": "HSE06, without phonons or spin–orbit coupling", "program": "dft", "known_error": "In our tests on 44 magnetic insulators of 3d metals, HSE06 missed the measured gap, mostly an edge of absorption, by 0.7 eV on average, and was usually too wide."}, "notes": ["HSE06 can open a false gap in a magnetic chalcogenide, pnictide or intermetallic compound of V, Cr, Fe, Co or Ni that is really a metal, or make a real gap far too wide: in one of our tests three times the measured one.", "Excitations within a partly filled d shell can absorb light far below this gap.", "Coordinates of k are in the reciprocal axes of the conventional cell.", "The remaining notes are on the crystal's structure and ground state.", "r²SCAN+rVV10 can choose the wrong magnetic order, or give one to a crystal that really has none."], "values": {"band_gap_eV": 3.22, "gap_type": "indirect", "valence_top_at": "Γ", "conduction_bottom_at": "zone-boundary point k = (0.5, 0, −0.5)", "least_direct_gap_eV": 3.25, "least_direct_gap_at": "zone-boundary point k = (0, 0.5, −0.5)"}, "structure": {"cell": {"a": 8.963, "b": 9.086, "c": 11.235, "alpha": 106.25, "beta": 95.13, "gamma": 115.11}, "sites": [["N", "2i", 0.2128, 0.1801, 0.2813], ["N", "2i", 0.2503, 0.3706, 0.0816], ["H", "2i", 0.0469, 0.5095, 0.4171], ["H", "2i", 0.0119, 0.6176, 0.747], ["H", "2i", 0.0803, 0.0012, 0.5818], ["H", "2i", 0.0638, 0.2998, 0.9247], ["H", "2i", 0.1122, 0.8155, 0.3083], ["H", "2i", 0.1538, 0.845, 0.5453], ["H", "2i", 0.1776, 0.9645, 0.7068], ["H", "2i", 0.2022, 0.5343, 0.3288], ["H", "2i", 0.1834, 0.4472, 0.6119], ["H", "2i", 0.1835, 0.7874, 0.1651], ["H", "2i", 0.2078, 0.5802, 0.8882], ["H", "2i", 0.2516, 0.2892, 0.6015], ["H", "2i", 0.3037, 0.804, 0.3054], ["H", "2i", 0.3752, 0.4772, 0.5674], ["H", "2i", 0.3837, 0.1303, 0.5448], ["H", "2i", 0.3948, 0.8997, 0.7504], ["H", "2i", 0.3878, 0.2538, 0.7893], ["H", "2i", 0.4473, 0.4609, 0.2365], ["H", "2i", 0.4129, 0.7187, 0.762], ["H", "2i", 0.4373, 0.8578, 0.514], ["H", "2i", 0.4619, 0.0747, 0.1176], ["H", "2i", 0.4905, 0.8085, 0.034], ["H", "2i", 0.4732, 0.6759, 0.474], ["Fe", "2i", 0.1188, 0.1307, 0.1061], ["Si", "2i", 0.1178, 0.2688, 0.3871], ["Si", "2i", 0.346, 0.0943, 0.3121], ["C", "2i", 0.0857, 0.4387, 0.3413], ["C", "2i", 0.0936, 0.9016, 0.6113], ["C", "2i", 0.1849, 0.4031, 0.9858], ["C", "2i", 0.2242, 0.8528, 0.2686], ["C", "2i", 0.2456, 0.38, 0.5575], ["C", "2i", 0.2663, 0.5588, 0.9658], ["C", "2i", 0.4006, 0.4931, 0.1602], ["C", "2i", 0.4225, 0.6854, 0.047], ["C", "2i", 0.464, 0.1828, 0.4839], ["C", "2i", 0.4906, 0.6514, 0.1455], ["C", "2i", 0.4851, 0.8576, 0.7799], ["S", "2i", 0.152, 0.9419, 0.9539]], "relaxed_in": "r²SCAN+rVV10", "starting_structure": "a measured one from the Crystallography Open Database"}, "ground_state": {"method": "r²SCAN+rVV10", "program": "dft", "energy_above_hull_meV_per_atom": 138, "band_gap_eV": 1.95, "magnetic_order": "antiferromagnetic"}, "notes_on_the_results": {"notes": ["The remaining notes are on the crystal's structure and ground state.", "Its volume ends 6% smaller than in the measured structure from which it began. The calculation leaves out thermal and zero-point expansion."]}, "run_times": {"this_property": ["HSE06 single point with band energies (80 atoms, 12 k-points, bands at 8 k-points, spin-polarised): 3.2 min on 32 vCPUs (Intel Xeon)."]}}